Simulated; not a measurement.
{"what": "The passage of one W atom through monolayer 1H-MoS₂ with no defect, at 4% biaxial tension.", "series": ["Metals through monolayer 1H-MoS₂ with no defect, at 4% biaxial tension (the metal changes)", "W through monolayer 1H-MoS₂ with no defect, under biaxial tension (the strain changes)"], "method": "Plane-wave PAW DFT in our DFT code, with a smooth cutoff about 450 eV, Gaussian smearing of 0.01 eV, a dipole correction and a search for lower electronic states at each minimum and top. Structures, and every value that names no other method, are from r²SCAN+rVV10 on Γ alone, at its own lattice constant. The values of HSE06+rVV10, rev-vdW-DF2, RPBE are single points at those structures, and not their own minima or saddles. HSE06's rVV10 has our DFT code's own fitted damping. RPBE has no dispersion. Each value under energies includes the change that r²SCAN+rVV10 gave on a Γ-centred 3×3 k-mesh. The periodic cell is neutral, with one guest, and the sheet free-standing, with no substrate, metal film or field. Energies are static, with no zero-point or thermal terms, and with collinear spin and no spin–orbit coupling.", "search": "The learned potential PET-MAD-S 1.6 proposed the structures: it dropped the atom on up to ten spots of each face (or of one, where they're alike) and put it at 16 random places in the sheet, all within 2.5 Å of the cell's middle, and relaxed 8 ways through, of which 1 had its minima relaxed in DFT. The minima and tops given here were then relaxed in r²SCAN+rVV10, with every atom free and the cell fixed, the tops by a climbing elastic band. The atom was also dropped on any of the usual sites that those lacked in r²SCAN+rVV10 itself. The path is the lowest over all those hops, which may be joined through copies by symmetry. Hops that looked far lower than the highest weren't climbed. No path was tried on which the atom stays behind in place of one of the sheet's, so a lower route may exist.", "lab_check": "The barriers are unchecked, as we found no measured one for a metal's passage through a known opening. Against related measurements, mostly on supported sheets or bulk crystals, r²SCAN+rVV10 missed two of our marks. Taking a top under the free atom's energy plus 0.3 eV as passable, it gave 4 of 5 reported outcomes (3 of them inferred with DFT's help), but not the only one that was blocked, Au at bilayer silica. For K on graphene it gave a binding 46% (0.46 eV) stronger, and a height just over 7% lower, than those on graphite, against marks of 25% and 7%. It met our marks on 6 bond lengths in graphene's holes (1.2% off on average; 4 are EXAFS fits of N-doped carbon powders) and on adatoms' sites and magnetism (5 of 6 right, but not Co's site).", "known_errors": "The search can miss a lower path or minimum. A second one, with other random starts and twice the effort, moved 5 of 58 random cases' barriers by over 0.1 eV: one down by 0.4 eV (53%), and four up by 8 to 14%. Another learned potential led DFT to a barrier over 0.1 eV lower in 2 of 27 (by 4 to 5%), and to such a deeper minimum in 1 of 28 (by 7% of its binding). Cells about twice as large moved 10 barriers by 0.05 eV on average (1.5% of their mean, but 45% of the smallest), and their binding energies by up to 7%, though the cases that depend most on the k-mesh weren't among them. In 4 cases VASP, on the same structures, differed by up to 0.02 eV in the barrier (at most 8%) and up to 0.13 eV in the binding energy (29% of that one).", "definitions": "A minimum counts if the guest has pulled none of the sheet's atoms from its place, or else only where no other was found. A landing is the lowest such one that an atom dropped from that side relaxed into, which can lie within the sheet, or at which the proposed paths stopped at over 2.1 Å from the middle on that side, if the way from there has the same top. A barrier is the path's top over that landing, so it leaves out the energy to get away again afterwards. The binding energy is the free atom's and the empty sheet's, less that of the deepest minimum that counts, which needn't lie on the path. A height is over the sheet's middle plane, as that lies about the atom. The solid metal is bcc W.", "empty_sheet": {"cell": "Mo27S54", "unstrained_lattice_constant_A": 3.172, "faces_are_alike": true, "widest_straight_channel_radius_to_the_nuclei_A": 1.9, "cell_moment_muB": {"r²SCAN+rVV10": 0.0, "HSE06+rVV10": 0.0, "rev-vdW-DF2": 0.0, "RPBE": 0.0}, "highest_filled_and_lowest_empty_level_from_the_upper_vacuum_eV": {"r²SCAN+rVV10": [-5.91, -5.02], "HSE06+rVV10": [-6.21, -4.96]}}, "free_atom_moment_muB": {"r²SCAN+rVV10": 6.0, "HSE06+rVV10": 6.0, "rev-vdW-DF2": 6.0, "RPBE": 6.0}, "energies": {"barrier_from_above_eV": {"r²SCAN+rVV10": 1.89, "HSE06+rVV10": 2.03, "rev-vdW-DF2": 1.7, "RPBE": 1.64}, "binding_energy_eV": {"r²SCAN+rVV10": 4.95, "HSE06+rVV10": 5.12, "rev-vdW-DF2": 5.35, "RPBE": 4.14}, "top_over_the_free_atom_eV": {"r²SCAN+rVV10": -3.06, "HSE06+rVV10": -3.08, "rev-vdW-DF2": -3.65, "RPBE": -2.5}, "deepest_minimum_over_the_solid_metal_eV": {"r²SCAN+rVV10": 3.4}, "top_over_the_solid_metal_eV": {"r²SCAN+rVV10": 5.3}}, "rates": {"about": "log₁₀ of the passages a second of an atom at the upper landing, by Arrhenius's law with an assumed, and not calculated, attempt frequency of 10¹³ per second. It leaves out getting away on the far side, and the atom's leaving by easier ways.", "at_100_C": {"r²SCAN+rVV10": -12.5, "HSE06+rVV10": -14.4, "rev-vdW-DF2": -10.0, "RPBE": -9.1, "spread_in_decades": 5.3}, "at_400_C": {"r²SCAN+rVV10": -1.2, "HSE06+rVV10": -2.2, "rev-vdW-DF2": 0.3, "RPBE": 0.7, "spread_in_decades": 2.9}}, "top_of_the_path": {"nearest_neighbours_A": {"S": [2.29, 2.34, 2.54, 2.67], "Mo": [2.37, 2.69, 3.06]}, "guest_hirshfeld_moment_muB": 0.0, "guest_bader_charge_e": 1.0, "sheet_bonds_opened": ["Mo–S from 2.44 to 2.96 Å", "Mo–S from 2.44 to 3.72 Å", "Mo–S from 2.44 to 3.44 Å"], "largest_move_of_a_sheet_atom_A": 0.97, "cell_moment_muB": {"r²SCAN+rVV10": 0.0, "HSE06+rVV10": 0.0, "rev-vdW-DF2": 0.0, "RPBE": 0.0}, "highest_filled_and_lowest_empty_level_from_the_upper_vacuum_eV": {"r²SCAN+rVV10": [-5.53, -5.13], "HSE06+rVV10": [-5.78, -5.01]}, "energy_of_bending_the_sheet_alone_eV": 5.73}, "structures": {"about": "Cartesian positions in Å, from r²SCAN+rVV10, of the guest and of 24 of the sheet's atoms about its way.", "cell": [[14.847, 8.572, 0.0], [-14.847, 8.572, 0.0], [0.0, 0.0, 17.0]], "empty": ["Mo 4.95 -0.95 0.00", "Mo 3.30 1.90 0.00", "S 4.95 0.95 1.52", "S 4.95 0.95 -1.52", "Mo 0.00 1.90 0.00", "S 1.65 0.95 1.52", "S 1.65 0.95 -1.52", "S 0.00 3.81 1.52", "S 0.00 3.81 -1.52", "Mo 0.00 -3.81 0.00", "S 1.65 -4.76 1.52", "S 1.65 -4.76 -1.52", "Mo -1.65 -0.95 0.00", "S 0.00 -1.90 1.52", "S 0.00 -1.90 -1.52", "Mo 3.30 -3.81 0.00", "Mo 1.65 -0.95 0.00", "S 3.30 -1.91 1.52", "S 3.30 -1.91 -1.52", "S -3.30 -1.90 1.52", "S -3.30 -1.90 -1.52", "Mo -3.30 1.91 0.00", "S -1.65 0.95 1.52", "S -1.65 0.95 -1.52"], "top_of_the_path": ["W 0.81 -0.26 1.50", "Mo 4.97 -0.91 -0.05", "Mo 3.39 2.03 0.06", "S 5.02 0.97 1.50", "S 4.96 1.01 -1.53", "Mo 0.03 1.90 0.09", "S 2.07 1.51 2.19", "S 1.71 1.21 -1.55", "S 0.02 3.85 1.51", "S 0.01 3.85 -1.51", "Mo -0.07 -3.93 0.01", "S 1.64 -4.77 1.50", "S 1.62 -4.79 -1.53", "Mo -1.77 -1.11 0.09", "S -0.42 -2.23 1.79", "S -0.17 -2.04 -1.54", "Mo 3.28 -3.82 -0.04", "Mo 1.68 -0.92 -0.60", "S 3.03 -1.71 1.27", "S 3.50 -2.02 -1.71", "S -3.45 -2.00 1.54", "S -3.36 -1.94 -1.53", "Mo -3.25 1.87 0.09", "S -1.50 0.77 1.68", "S -1.61 0.93 -1.39"]}, "run_times": ["relaxation with r²SCAN+rVV10 in our DFT code (3 atoms): 6 s on 8 vCPUs (AMD EPYC).", "starting structures, relaxed by the learned potential PET-MAD-S 1.6 (81 atoms): 59 s on 4 vCPUs (AMD EPYC).", "r²SCAN+rVV10 relaxations in our DFT code, with searches for lower electronic states, 12 runs (81 to 82 atoms): 165 to 3,143 s each on 16 vCPUs (AMD EPYC, Intel Xeon).", "a search for resting places and paths, by the learned potential PET-MAD-S 1.6 (82 atoms): 2,183 s on 8 vCPUs (Intel Xeon).", "r²SCAN+rVV10 climbing elastic band in our DFT code, with a search for lower electronic states at its top, 8 runs (82 atoms): 1,151 to 5,612 s each on 16 vCPUs (AMD EPYC, Intel Xeon).", "single points in our DFT code, with searches for lower electronic states, by r²SCAN+rVV10, rev-vdW-DF2, RPBE, 4 runs (1 to 82 atoms): 36 to 1,272 s each on 16 vCPUs (AMD EPYC, Intel Xeon).", "HSE06+rVV10 single point in our DFT code, started from r²SCAN+rVV10's, with searches for lower electronic states, 2 runs (82 atoms): 2,053 to 2,358 s each on 16 vCPUs (AMD EPYC, Intel Xeon).", "single points in our DFT code, with searches for lower electronic states, by r²SCAN+rVV10 (81 atoms): 173 s on 16 vCPUs (Intel Xeon).", "HSE06+rVV10 single point in our DFT code, started from r²SCAN+rVV10's, with searches for lower electronic states, 2 runs (1 to 81 atoms): 16 to 32 s each on one H200.", "r²SCAN+rVV10 relaxation of the solid metal in our DFT code (1 atoms): 9 s on 8 vCPUs (AMD EPYC)."]}